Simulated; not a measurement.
{"formula": "Fe2NiGaN", "space_group": "P4/mmm", "property": "plasma frequency and Fermi velocity", "method": {"name": "r²SCAN", "program": "The DFT code and BoltzTraP2 26.3.1", "known_error": "In our tests on 28 metals, its plasma frequencies missed the measured ones by 13% in the median and were mostly too high, most of all in the magnets Fe and FeSn, at 1.7 and 2.6 times the measured."}, "notes": ["BoltzTraP2 interpolated the bands from 559 irreducible k-points. The sums over the Fermi surface are at 300 K, without spin–orbit coupling. The plasma frequency is Drude's, unscreened. All electrons are taken to have one mean free path λ, which isn't calculated. Correlations that make electrons heavier are left out.", "These are the figures of the magnetic order that is given, and can change much with that order.", "The remaining notes are on the crystal's structure and ground state.", "r²SCAN can give a metal moments that are too large, or that the real one lacks, and can choose the wrong order."], "values": {"plasma_frequency_eV": 2.5, "rms_fermi_velocity_1e5_m_per_s": 3.74, "resistivity_times_mean_free_path_1e-16_ohm_m2": 32.8, "lowest_plasma_frequency_eV": 2.23, "highest_plasma_frequency_eV": 2.62, "resistivity_times_mean_free_path_along_best_axis_1e-16_ohm_m2": 28.3, "resistivity_times_mean_free_path_along_worst_axis_1e-16_ohm_m2": 48.4}, "structure": {"cell": {"a": 3.805, "c": 3.76}, "sites": [["Fe", "2e", 0, 0.5, 0.5], ["Ni", "1a", 0, 0, 0], ["Ga", "1c", 0.5, 0.5, 0], ["N", "1b", 0, 0, 0.5]], "relaxed_in": "r²SCAN", "starting_structure": "a calculated one from the Alexandria database"}, "ground_state": {"method": "r²SCAN", "program": "dft", "energy_above_hull_meV_per_atom": 152, "magnetic_order": "antiferromagnetic"}, "notes_on_the_results": {"notes": ["The plasma frequency is 2.62 eV in the ab plane and 2.23 along c, with a root mean square of 2.50. On their own k-mesh, these sums have 0.19 states per eV and atom at the Fermi level.", "The resistivity times λ is 28.3 × 10⁻¹⁶ Ω m² in the ab plane and 48.4 along c, with a harmonic mean of 32.8."]}, "run_times": {"this_property": ["r²SCAN single point with band energies, 3 runs (5 atoms, 1,458 k-points, spin-polarised): from 9 s (bands at 225 k-points) to 13 s (bands at 320 k-points) on 16 vCPUs, summing to 33 s.", "BoltzTraP2, band interpolation and Boltzmann transport, 2 runs (5 atoms, 8 bands): 11 s (225 irreducible k-points) and 11 s (559 irreducible k-points) on 4 vCPUs (AMD EPYC).", "Together these used 10 vCPU-minutes."]}}